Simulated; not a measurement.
{"formula": "SnTeSe4", "space_group": "C2/m", "property": "Seebeck coefficient against doping and temperature", "of": {"carriers": "electrons"}, "method": {"name": "Boltzmann equation at a constant relaxation time, on r²SCAN's bands with spin–orbit coupling and without rVV10", "program": "The DFT code and BoltzTraP2 26.3.1", "known_error": "In our tests on 18 doped crystals with gaps under 1 eV in r²SCAN, it missed 76 measured coefficients by 24 μV/K in the median, and nine in ten by under 100."}, "notes": ["BoltzTraP2 interpolated the bands from 664 k-points that symmetry leaves distinct, and misses further points near the edges by about 1 meV.", "The undoped values hang on the gap, and the coefficient above all on the assumption that electrons and holes have the same relaxation time.", "Each mass is that of one parabolic band with as many electrons and the same conductivity or Seebeck coefficient. Those are of the electrons alone, and count the undoped crystal's own among them.", "The values without an axis are for grains of all orientations side by side. In so low a symmetry the axes are the conductivity's principal ones, which are found anew at each doping and temperature.", "While one sign of carrier conducts, the coefficient depends on how the relaxation time changes with energy, and not on its length. The second set of values has scattering in proportion to the density of states, which in doped crystals missed measurements by more, nearly always falling short, and sometimes had the wrong sign.", "Doping only moves the Fermi level in the static crystal's bands, which is crude at 10²¹ per cm³. Phonon drag and polarons are left out, and whether the crystal can be so doped or so heated isn't calculated."], "caution": "Some of these results are doubtful; see the notes after them.", "values": {"net_doping_per_cm3": [1e+18, 1e+19, 1e+20, 1e+21], "seebeck_coefficient_microvolt_per_K": {"300 K": [-385, -250, -103, -31], "600 K": [-63, -197, -179, -62], "900 K": [-43, -78, -196, -88]}, "seebeck_coefficient_with_scattering_by_density_of_states_microvolt_per_K": {"300 K": [-349, -192, -51, -14], "600 K": [-150, -196, -109, -21], "900 K": [-118, -131, -138, -31]}, "seebeck_coefficient_by_axis_microvolt_per_K": {"best conducting": {"300 K": [-414, -251, -104, -29], "600 K": [50, -270, -182, -58], "900 K": [27, -13, -214, -83]}, "second": {"300 K": [-344, -258, -115, -36], "600 K": [-208, -130, -195, -68], "900 K": [-158, -181, -195, -95]}, "third": {"300 K": [-378, -240, -85, -21], "600 K": [-16, -154, -145, -52], "900 K": [30, -4, -146, -85]}}, "conductivity_over_relaxation_time_1e18_per_ohm_m_s": {"300 K": [0.078, 0.69, 6.6, 53], "600 K": [0.82, 1.1, 6.3, 51], "900 K": [3.2, 3.3, 6.6, 48]}, "conductivity_over_relaxation_time_by_axis_1e18_per_ohm_m_s": {"best conducting": {"300 K": [0.11, 0.99, 9.5, 78], "600 K": [0.97, 1.4, 9.2, 75], "900 K": [3.9, 3.9, 9.4, 69]}, "second": {"300 K": [0.066, 0.57, 5.9, 64], "600 K": [0.92, 1.1, 6.1, 62], "900 K": [3.6, 3.9, 7.0, 58]}, "third": {"300 K": [0.058, 0.51, 4.3, 17], "600 K": [0.55, 0.69, 3.6, 17], "900 K": [1.9, 2.0, 3.4, 17]}}, "undoped_seebeck_coefficient_microvolt_per_K": {"300 K": -56, "600 K": -41, "900 K": -39}, "undoped_seebeck_coefficient_with_scattering_by_density_of_states_microvolt_per_K": {"300 K": -182, "600 K": -140, "900 K": -116}, "undoped_seebeck_coefficient_by_axis_microvolt_per_K": {"best conducting": {"300 K": 144, "600 K": 73, "900 K": 31}, "second": {"300 K": -268, "600 K": -194, "900 K": -155}, "third": {"300 K": -63, "600 K": 5, "900 K": 33}}, "undoped_conductivity_over_relaxation_time_1e18_per_ohm_m_s": {"300 K": 0.033, "600 K": 0.81, "900 K": 3.1}, "undoped_conductivity_over_relaxation_time_by_axis_1e18_per_ohm_m_s": {"best conducting": {"300 K": 0.038, "600 K": 0.98, "900 K": 3.9}, "second": {"300 K": 0.036, "600 K": 0.89, "900 K": 3.6}, "third": {"300 K": 0.024, "600 K": 0.55, "900 K": 1.9}}, "undoped_carriers_of_each_sign_per_cm3": {"300 K": 2.6e+17, "600 K": 7.3e+18, "900 K": 3.2e+19}, "fermi_level_above_the_conduction_band_bottom_eV": {"300 K": [-0.07, 0.0, 0.1, 0.37], "600 K": [-0.09, -0.05, 0.08, 0.36], "900 K": [-0.07, -0.06, 0.04, 0.34]}, "conductivity_mass_in_electron_masses": {"300 K": [0.4, 0.41, 0.43, 0.53], "600 K": [0.43, 0.43, 0.45, 0.55], "900 K": [0.47, 0.47, 0.48, 0.59]}, "seebeck_mass_in_electron_masses": {"300 K": [0.67, 0.68, 0.8, 1.0], "600 K": [0.81, 0.81, 0.88, 1.0], "900 K": [0.91, 0.91, 0.94, 1.0]}, "highest_power_factor_over_relaxation_time_1e10_W_per_m_K2_s": {"300 K": 7.3, "600 K": 24, "900 K": 42}, "doping_at_that_power_factor_per_cm3": {"300 K": 4e+20, "600 K": 4e+20, "900 K": 5e+20}, "seebeck_coefficient_at_that_power_factor_microvolt_per_K": {"300 K": -59, "600 K": -108, "900 K": -128}, "with_a_coefficient_of_at_least_100_microvolt_per_K": {"highest_power_factor_over_relaxation_time_1e10_W_per_m_K2_s": {"300 K": 7.0}, "doping_at_that_power_factor_per_cm3": {"300 K": 1e+20}, "seebeck_coefficient_at_that_power_factor_microvolt_per_K": {"300 K": -101}}, "gap_of_these_bands_eV": 0.22}, "structure": {"cell": {"a": 12.688, "b": 3.883, "c": 6.71, "beta": 100.12}, "sites": [["Sn", "2a", 0, 0, 0], ["Te", "2d", 0, 0.5, 0.5], ["Se", "4i", 0.1316, 0, 0.3676], ["Se", "4i", 0.3716, 0, 0.114]], "relaxed_in": "r²SCAN+rVV10", "starting_structure": "a calculated one from the Open Quantum Materials Database"}, "ground_state": {"method": "r²SCAN+rVV10", "program": "dft", "energy_above_hull_meV_per_atom": 15, "magnetic_order": "none"}, "notes_on_the_results": {"notes": ["The undoped crystal's own electrons and holes change the coefficient by 10 μV/K or more up to 10¹⁸ per cm³ at 300 K, up to 10¹⁹ at 600 K and up to 10²⁰ at 900 K, and the second set's often at heavier doping and lower temperature too. Those values hang on the gap, and on giving electrons and holes the same relaxation time. r²SCAN usually makes a gap too narrow. HSE06 gives these bands a gap of 0.47 eV.", "The bands have a gap of 0.22 eV, against a gap of 0.22 eV without spin–orbit coupling.", "Within 0.3 eV of their bottom, the conduction bands have minima at a point near k = (0.01, 0.52, −0.5) (2 valleys), at the zone-boundary point k = (1, 0, −0.5) (one valley, 0.10 eV higher) and at a point near k = (0.27, 0, −0.02) (2 valleys, 0.21 eV higher). Here k is in the reciprocal axes of the conventional cell. Valleys with a barrier of under 15 meV between them count as one.", "The highest power factor is sought among the dopings of 10¹⁷ to 10²¹ per cm³ that give the coefficient the carriers' own sign, and leave the Fermi level within 0.5 eV of the gap. At 300 K its coefficient is under 100 μV/K in size, so the carriers' own conduction of heat would leave a poor thermoelectric.", "The remaining notes are on the crystal's structure and ground state.", "The crystal's relaxation began in space group P-1 with 6 atoms in the primitive cell, and ended within 0.03 Å of the higher symmetry of space group C2/m.", "In r²SCAN+rVV10, a gap as narrow as this crystal's is often half the real one, or less."]}, "run_times": {"this_property": ["r²SCAN single point, 2 runs (6 atoms): 13 s (60 k-points) and 32 s (264 k-points) on 4 vCPUs (AMD EPYC).", "r²SCAN single point with band energies (6 atoms, 128 k-points, bands at 429 k-points): 12 s on 16 vCPUs (AMD EPYC).", "r²SCAN single point with band energies, 2 runs (6 atoms, 128 k-points): 23 s (bands at 30 k-points) and 24 s (bands at 59 k-points) on 4 vCPUs (AMD EPYC).", "r²SCAN+SOC single point with band energies, 3 runs (6 atoms, 128 k-points): from 19 s (bands at 267 k-points) to 38 s (bands at 133 k-points) on 16 vCPUs, summing to 79 s.", "BoltzTraP2, band interpolation and Boltzmann transport (6 atoms, 5 bands, 664 irreducible k-points): 11 s on 4 vCPUs (AMD EPYC).", "BoltzTraP2, band interpolation and search for valleys (6 atoms, 5 bands, 664 irreducible k-points): 8 s on 4 vCPUs (AMD EPYC).", "Together these used 32 vCPU-minutes."]}}